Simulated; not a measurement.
{"formula": "LaY4", "space_group": "I4/m", "property": "optical response and colour of a metal", "method": {"name": "r²SCAN", "program": "dft", "known_error": "In our tests on 21 metals, its reflectance near 633 nm missed the measured one by 4 percentage points in the median, but by 19 to 28 in copper, TiN and AuAl₂, and in an earlier test by 38 in VN."}, "notes": ["The spectrum is that of independent particles, without local fields or spin–orbit coupling. The free electrons' damping isn't calculated, but taken as 0.1 eV. The transitions between bands are smeared by 0.1 eV, and their lifetimes, which would smooth peaks and dips, are left out.", "A reflectance is a flat surface's at normal incidence, and the colour is that of its mirror reflection in daylight. They and ε are means over polarisations. The film is free-standing and has that mean ε, and the sunlight is AM1.5G. The sphere is far smaller than the wavelength, and a value for a range is a mean over photon energy.", "The lowest plasmon is taken as the first energy at which ε₁ rises through zero with an ε₂ under 2, or under 5 if that zero is sharp. The strongest peak of energy loss can lie far higher. Over 8 eV ε₁ often grazes zero, so the plasmon can be many eV wide, and another zero could have counted. Its energy hasn't been tested against measurement."], "caution": "Some of these results are doubtful; see the notes after them.", "values": {"unscreened_plasma_energy_of_free_electrons_eV": 2.35, "polarisation_of_plasmon_and_onset": "along c", "lowest_plasmon_eV": 11.35, "interband_onset_eV": null, "reflectance_percent": {"450 nm": 54, "550 nm": 58, "633 nm": 58, "650 nm": 59}, "permittivity_at_633_nm": {"ε1": -5.4, "ε2": 17}, "interband_ε2": {"0.5 eV": 74, "0.75 eV": 42, "1 eV": 34, "1.25 eV": 29, "1.5 eV": 22, "2 eV": 16, "3 eV": 9.7, "5 eV": 2.9}, "plasmonic_quality_−ε1/ε2_at_633_nm": 0.32, "colour_CIELAB": {"L*": 80, "a*": -2, "b*": 3, "C*": 3}, "sunlight_absorbed_by_an_opaque_piece_percent": 39, "daylight_through_a_10_nm_film_percent": 28, "width_of_hyperbolic_range_eV": null, "absorption_of_a_small_sphere_in_water_um2_per_um3": {"400 to 700 nm": 21, "700 to 1350 nm": 5.8}, "mean_interband_ε2_from_800_to_2500_nm": 36}, "structure": {"cell": {"a": 8.145, "c": 5.184}, "sites": [["La", "2a", 0, 0, 0], ["Y", "8h", 0.2007, 0.4008, 0]], "relaxed_in": "r²SCAN", "starting_structure": "a calculated one from the Alexandria database"}, "ground_state": {"method": "r²SCAN", "program": "dft", "energy_above_hull_meV_per_atom": 75, "magnetic_order": "antiferromagnetic"}, "notes_on_the_results": {"notes": ["The free electrons' plasma energy is 2.35 eV (2.1 across c and 2.8 along c). The plasmon is given for light polarised along c, where the crystal conducts best. That polarisation's ε₁ first rises through zero at 6.79 eV, but with an ε₂ of 2.6 that is too damped to count as a plasmon. With such a loss a zero counts only if its width is under a fifth of its energy, and this one's width is 2.93 eV. The lowest zero that is sharp, or has little loss, is the plasmon at 11.35 eV.", "Up to 8 eV, the mean ε₂ of the transitions between bands has a local peak of 3.3 at 7.5 eV. For light polarised along c, the ε₂ of the transitions between bands is already over 1 at 0.3 eV, the lowest energy that is looked at, so no onset is given. A clear window, in which it stays under 1 just above the plasmon, is looked for only where the plasmon lies under 5 eV.", "At 633 nm, depending on the polarisation, it reflects 58% across c and 59% along c, a contrast of 2 points by the unrounded values.", "Between 0.5 and 5 eV, a small sphere of it in water absorbs with its most prominent peak at 4.83 eV, where its cross-section for each volume is 144 μm² per μm³ and ε is −2.3 + 3.0i. The sphere's plasmon needs ε₁ near −3.5 and a small ε₂.", "From 6.49 eV to 6.73 eV, ε₁ is negative for one polarisation and positive for another, and that is the widest of several such stretches. But to count as hyperbolic it has to be larger in size than ε₂ in both, and no such range is 0.05 eV wide. Within that stretch it comes nearest at 6.60 eV, where ε is 0.03 + 2.6i across c and −0.23 + 2.7i along c.", "These are the figures of the magnetic order that is given, and can change much with that order. The plasma energy and colour can be far off if the moments are false. Its magnetic order, with its orbitals, has less symmetry than the structure, and so adds to any difference between polarisations. Domains, or warmth, would average that part out. r²SCAN misplaces the f levels of La, so the transitions from or to them are unreliable.", "The order of its spins splits polarisations that the structure makes alike, so its contrast between polarisations and any hyperbolic range may owe something to that order, and aren't given as values.", "The remaining notes are on the crystal's structure and ground state.", "Another structure of this formula, one from Alexandria in space group R-3m, lies 29 meV per atom below the crystal.", "DFT often gives a metal weak moments that the real one lacks, so this one's may not be real.", "In its magnetic order, a distortion strains the crystal by up to 0.6%, which is averaged out in the structure that is given."]}, "run_times": {"this_property": ["r²SCAN single point with independent-particle optics (5 atoms, 500 k-points, 250-point k-mesh for the optics, 107 bands, k·p interpolation between the k-points, spin-polarised): 57 s on 16 vCPUs (AMD EPYC)."]}}